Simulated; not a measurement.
{"formula": "YbPt2", "space_group": "Fd-3m", "property": "Bader charges", "method": {"name": "r²SCAN, with Bader's analysis of the density", "program": "our DFT code", "known_error": "In our tests on over 100 crystals, our DFT code's and VASP's mean charges of an element differed by 0.01 e in the median, and by about 0.3 e at most, in perchlorates, where our DFT code's match a calculation with all the electrons."}, "notes": ["A Bader charge is not an oxidation state: in a salt it's usually smaller, and in an alloy it also counts how the atoms share the space.", "Our own script averages the atoms' charges, and gives any maximum of the density on a bond between two like atoms of a non-metal or metalloid to those atoms.", "Electrons between the atoms, as in an electride, count as an atom's unless the density has a maximum there.", "The values leave out spin–orbit coupling.", "The remaining notes are on the crystal's structure and ground state.", "r²SCAN binds trivalent Yb too weakly, by about 0.6 eV for each Yb atom beyond its usual error, and divalent YbCl₂ by 0.4, in our tests against measurement. It also puts Yb's filled 4f levels too high, which narrows the gap of a compound of divalent Yb or closes it."], "caution": "The crystal's structure or ground state is in some doubt; see the notes after the results.", "values": {"mean_charges_e": {"Yb": 1.46, "Pt": -0.73}, "mean_basin_volumes_Å3": {"Yb": 15.1, "Pt": 20.1}}, "structure": {"origin_choice": 2, "cell": {"a": 7.617}, "sites": [["Yb", "8a", 0.125, 0.125, 0.125], ["Pt", "16d", 0.5, 0.5, 0.5]], "relaxed_in": "r²SCAN", "starting_structure": "a measured one from the Crystallography Open Database"}, "ground_state": {"method": "r²SCAN", "program": "our DFT code", "energy_above_hull_meV_per_atom": 0, "magnetic_order": "none"}, "notes_on_the_results": {"notes": ["The remaining notes are on the crystal's structure and ground state.", "Learned potentials relaxed some other structures of this formula and put them higher, and DFT didn't calculate them, so one may still be lower.", "Spin–orbit coupling takes the ground state's density of states at the Fermi level from 1.18 to 1.97 per eV per atom. So large a change may come from a sharp peak, and is then unreliable."]}, "run_times": {"this_property": ["Our DFT code, r²SCAN single point with Bader charges (6 atoms, 9×9×9 k-mesh): 10 s on 4 vCPUs (AMD EPYC)."]}}